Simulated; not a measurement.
{"formula": "Zr5AlSn3", "space_group": "P6_3/mcm", "property": "surface energy and work function", "of": {"face": "(1 0 -1 1)", "terminations": ["Sn, with Zr at 0.14 Å beneath it as cut", "Zr, with Al at 0.09 Å beneath it as cut"]}, "method": {"name": "r²SCAN on a slab", "program": "dft", "known_error": "In our r²SCAN tests, work functions were 0.2 eV too low on average and up to 0.7 (37 faces of 16 crystals), and five elements' mean surface energies within 21% of measurement; compounds' are untested."}, "notes": ["The surface stress is rough: in our test on one face of a metal, it went from 0.8 to 1.9 N/m with the mesh and the thickness.", "The cut breaks 20.4 Zr–Sn (2.99 to 3.12 Å), 19.2 Zr–Zr (2.95 to 3.77 Å), 3.6 Sn–Sn (3.56 Å), 3.6 Zr–Al (2.77 Å) and 1.2 Al–Al (2.95 Å) bonds per nm², for the two new faces together.", "The slab's two sides differ, so its energy and stress are their means, and any pair of numbers is in the order of the terminations.", "The slab is bare and stoichiometric. A learned potential (PET-OMat) chose its cut and starting positions, from which r²SCAN relaxed it, with its middle held. A reconstruction may have been missed, and no other thickness was tried.", "The values leave out spin–orbit coupling."], "structure": {"cell": {"a": 8.712, "c": 5.895}, "sites": [["Zr", "4d", "1/3", "2/3", 0], ["Zr", "6g", 0.2692, 0, 0.25], ["Al", "2b", 0, 0, 0], ["Sn", "6g", 0.6141, 0, 0.25]], "relaxed_in": "r²SCAN", "starting_structure": "a measured one from the Crystallography Open Database", "slab": {"atoms": 54, "thickness_A": 13.9, "surface_cell": {"a": 8.71, "b": 10.52, "gamma": 65.5}}}, "values": {"mean_surface_energy_J_per_m2": 1.76, "work_function_eV": [3.88, 3.73], "mean_tensile_surface_stress_averaged_over_directions_N_per_m": 1.5, "outer_atoms_move_out_from_slab_middle_A": [{"Sn": -0.23}, {"Zr": -0.28}]}, "ground_state": {"method": "r²SCAN", "program": "dft", "energy_above_hull_meV_per_atom": 0, "magnetic_order": "none"}, "notes_on_the_results": {"notes": ["Another cut of this face gives 1.73 J/m²."]}, "run_times": {"this_property": ["The learned potential PET-OMat, first guess at the structure, which DFT may not use (18 atoms): 14 s on 4 vCPUs (AMD EPYC).", "The learned potential PET-OMat, screening and relaxations of candidate slabs, 4 runs: from 72 s (at most 112 atoms, 1 face) to 3.4 min (at most 112 atoms, 11 faces) on 16 vCPUs (AMD EPYC), summing to 7.9 min.", "r²SCAN relaxation in a fixed cell, 6 runs (cell with vacuum): from 36 s (36 atoms, 35 k-points, 5 steps) to 6.2 min (108 atoms, 12 k-points, 8 steps) on 16 vCPUs (AMD EPYC), summing to 14 min.", "r²SCAN single point, 11 runs: from 15 s (18 atoms, 539 k-points) to 4.8 min (108 atoms, 24 k-points, cell with vacuum) on 16 vCPUs (AMD EPYC), summing to 18 min.", "Together these used 11 vCPU-hours.", "These runs were for 6 cuts of its faces together."]}}